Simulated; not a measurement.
{"material": "A free film of monoclinic (P2₁/c) HfO2 with (001) faces, 6 layers of cations thick, in a 2×1 cell, at its crystal's own lattice, bare, doped with 1 × (1 Mg for Hf and 1 O vacancy) in the cell", "series": ["A free film of HfO2, 6 layers of cations thick, with 4 in each, at its crystal's own lattice, doped with 1 × (1 Mg for Hf and 1 O vacancy) in the cell. What changes is the phase and its face.", "A free film of monoclinic (P2₁/c) HfO2 with (001) faces, 6 layers of cations thick, in a 2×1 cell, at its crystal's own lattice, bare, doped with 1 × (a dopant's neutral group) in the cell. What changes is the dopant.", "A free film of a compound in the phase monoclinic (P2₁/c) with (001) faces, 6 layers of cations thick, in a 2×1 cell, at its crystal's own lattice, bare, doped with 1 × (1 Mg for the host's cation and 1 O vacancy) in the cell. What changes is the compound."], "method": "Plane-wave PAW DFT in VASP 6.6.1, with static nuclei and a 600 eV cutoff, on a neutral periodic film of Hf23MgO47 with 14 Å of vacuum and a dipole correction. It was cut from the crystal's r²SCAN+rVV10 structure (indexed on a cell of 5.087, 5.183 and 5.249 Å at 90.0°, 99.3° and 90.0°), with a face of 10.174 × 5.183 Å at 90.0°. Energies are on a 1×2 k-mesh that is shifted off Γ. Levels are on a 1×2 one with Γ, which can miss a band's edge, and so are HSE06's energies, as differences from r²SCAN+rVV10's. One-shot HSE06 is HSE06's energy and levels on r²SCAN+rVV10's orbitals, without self-consistency. There is no vibrational energy, substrate or electrode. The cell has 24 cation sites, 4 in each layer, so the dopants aren't dilute. At each depth the learned potential PET-MAD, with an electrostatic term of ours, searched their sites and surroundings, from the undoped film's r²SCAN+rVV10 structure. The dopants stay in the named layers of cations, or for an anion beside them, and anything that only balances their charge may lie about a layer further. The middle is only 2 layers under a face's, so it isn't the bulk. It is both central layers, which dopants may share, so the sign of the vacuum's step there can depend on which the search took. r²SCAN+rVV10 relaxed the lowest few, with every atom free and steps from PET-MAD, and the other functionals' values are single points on the lowest that keeps the phase, or failing that the lowest. For the solution energy the undoped film takes up 1 cation of rock-salt MgO and gives off 1 cation of monoclinic HfO2. By our own mark, a doped film keeps its phase if the bonds of the half of its cations that lie furthest from the dopants are, as vectors, within 0.16 Å of the undoped film's on average.", "known_errors": ["r²SCAN+rVV10's segregation energies, against 4 estimated from annealed surfaces (Y in ZrO2 and Al2O3, Ca in MgO and Mg in Al2O3): 143% off on average (our mark is 50%), and 3 are too large in size; 4 of 4 have the right sign. This missed our marks. Their trends across dopants, and the solution energies, are unchecked.", "The crystals' ionisation energies in HSE06, one-shot or self-consistent, against 9 from photoemission on oxides and GaN: 7% off on average (our mark is 10%), and 3 are too large in size; the changes between them are 71% off (mark 50%), and 24 of 27 go the right way. This missed our marks.", "A search with twice the effort, from another seed, found a lower form, by over 0.05 eV a cell, in 3 of 35 of the dopants' depths that keep their phase. The largest gain was 1.05 eV a cell, or 70% of their mean solution energy.", "In PBEsol, Quantum ESPRESSO's energies for each area differ from VASP's by 1.1% on average, in 82 of our bare films.", "On average over the 348 of our bare HfO2 films that had both, one-shot HSE06 differs from self-consistent HSE06 by 0.3% in the energy for each area, +0.05 eV (+0.6%) in the ionisation energy and +0.13 eV (+2.5%) in the gap.", "Another code, our DFT code, with its own PAW files, puts the polar, antipolar and tetragonal crystals' r²SCAN+rVV10 energies over the monoclinic's within 2.1 meV per cation of VASP's, and within 3.5%.", "A dopant's own empty level may be further off. One-shot gaps are wider than self-consistent ones by 10% in TiO2, 32% in CeO2, and within 5% of them in our other compounds that had both.", "A doped film often has several nearly tied forms, and which is lowest can change the vacuum's step by 1 eV, or as much as its whole size."], "thickness_at_the_crystal's_density_nm": 1.55, "segregation_energy_eV_per_Mg": {"about": "The film's energy with the dopants there, over that with them in its middle.", "in the top layer": {"r²SCAN+rVV10": -2.259, "r²SCAN": -2.063, "PBEsol": -2.104, "LDA": -2.473, "one-shot HSE06": -1.967, "methods_agree_on_the_sign": "yes"}, "in the second layer": {"r²SCAN+rVV10": -0.998, "r²SCAN": -0.943, "PBEsol": -0.988, "LDA": -1.08, "one-shot HSE06": -1.012, "methods_agree_on_the_sign": "yes"}}, "about_the_edges": "Against the vacuum beside each face. The film's own edges are its last filled and first empty levels, wherever in the film they lie.", "the_undoped_film's_own_edges_eV": {"r²SCAN+rVV10": {"top": {"ionisation_energy": 7.4, "electron_affinity": 3.22}, "bottom": {"ionisation_energy": 7.4, "electron_affinity": 3.22}, "gap": 4.18}, "one-shot HSE06": {"top": {"ionisation_energy": 8.17, "electron_affinity": 2.78}, "bottom": {"ionisation_energy": 8.17, "electron_affinity": 2.78}, "gap": 5.39}}, "about_the_sites": "Coordinations are Hoppe's effective ones, with their weighted bond lengths, and charges are Bader's. A vacancy's place is the undoped film's O site that is left over when the others are paired with the doped film's anions. Those often move so that two or more sites share the vacancy, and another of them, a few Å away, could then as well have been given.", "with_the_dopants": {"in the top layer": {"search": "PET-MAD relaxed 582 starts, of which 0 left the phase, and r²SCAN+rVV10 relaxed 3. Of PET-MAD's starts, 10 came from the forms that like dopants or hosts take. The others ended +0.07 and +0.36 eV from this one.", "r²SCAN+rVV10_change_in_the_bonds_far_from_them_A": 0.01, "that_change_in_each_layer_from_the_top_A": [0.69, 0.16, 0.05, 0.02, 0.01, 0.01], "solution_energy_eV_per_Mg": {"r²SCAN+rVV10": -0.083, "r²SCAN": -0.015, "PBEsol": -0.164, "LDA": -0.315, "one-shot HSE06": 0.016, "methods_agree_on_the_sign": "too close to tell"}, "change_from_the_undoped_film_in_the_top's_vacuum_over_the_bottom's_eV": {"r²SCAN": -0.55}, "the_film's_own_edges_eV": {"r²SCAN+rVV10": {"top": {"ionisation_energy": 6.86, "electron_affinity": 2.67}, "bottom": {"ionisation_energy": 7.4, "electron_affinity": 3.22}, "gap": 4.18}, "one-shot HSE06": {"top": {"ionisation_energy": 7.62, "electron_affinity": 2.24}, "bottom": {"ionisation_energy": 8.17, "electron_affinity": 2.78}, "gap": 5.39}}, "r²SCAN+rVV10_sites": [{"what": "Mg", "depth_under_the_top_layer_A": 0.19, "coordination": 3.9, "bond_A": 2.042, "bader_charge_e": 1.69}, {"what": "O vacancy", "depth_under_the_top_layer_A": -1.23, "distances_to_those_before_A": [3.11]}]}, "in the second layer": {"search": "PET-MAD relaxed 596 starts, of which 1 left the phase, and r²SCAN+rVV10 relaxed 6. Of PET-MAD's starts, 24 came from the forms that like dopants or hosts take. The others ended +0.03, +0.11, +0.53, +0.69 and +0.73 eV from this one.", "r²SCAN+rVV10_change_in_the_bonds_far_from_them_A": 0.09, "that_change_in_each_layer_from_the_top_A": [0.78, 0.79, 0.24, 0.12, 0.07, 0.05], "solution_energy_eV_per_Mg": {"r²SCAN+rVV10": 1.177, "r²SCAN": 1.104, "PBEsol": 0.953, "LDA": 1.078, "one-shot HSE06": 0.971, "methods_agree_on_the_sign": "yes"}, "change_from_the_undoped_film_in_the_top's_vacuum_over_the_bottom's_eV": {"PBEsol": 0.47, "LDA": 0.47}, "the_film's_own_edges_eV": {"r²SCAN+rVV10": {"top": {"ionisation_energy": 7.96, "electron_affinity": 3.78}, "bottom": {"ionisation_energy": 7.42, "electron_affinity": 3.24}, "gap": 4.18}, "one-shot HSE06": {"top": {"ionisation_energy": 8.73, "electron_affinity": 3.34}, "bottom": {"ionisation_energy": 8.19, "electron_affinity": 2.79}, "gap": 5.4}}, "r²SCAN+rVV10_sites": [{"what": "Mg", "depth_under_the_top_layer_A": 3.03, "coordination": 4.9, "bond_A": 2.007, "bader_charge_e": 1.68}, {"what": "O vacancy", "depth_under_the_top_layer_A": 1.41, "distances_to_those_before_A": [2.18]}]}, "in the middle": {"search": "PET-MAD relaxed 587 starts, of which 9 left the phase, and r²SCAN+rVV10 relaxed 3. Of PET-MAD's starts, 15 came from the forms that like dopants or hosts take. The others ended +0.00 and +0.01 eV from this one.", "r²SCAN+rVV10_change_in_the_bonds_far_from_them_A": 0.05, "that_change_in_each_layer_from_the_top_A": [0.08, 0.15, 0.32, 0.18, 0.04, 0.02], "solution_energy_eV_per_Mg": {"r²SCAN+rVV10": 2.175, "r²SCAN": 2.048, "PBEsol": 1.94, "LDA": 2.158, "one-shot HSE06": 1.983, "methods_agree_on_the_sign": "yes"}, "change_from_the_undoped_film_in_the_top's_vacuum_over_the_bottom's_eV": {"r²SCAN": 0.63, "PBEsol": 0.59, "LDA": 0.58}, "the_film's_own_edges_eV": {"r²SCAN+rVV10": {"top": {"ionisation_energy": 7.41, "electron_affinity": 3.91}, "bottom": {"ionisation_energy": 6.79, "electron_affinity": 3.29}, "gap": 3.5}, "one-shot HSE06": {"top": {"ionisation_energy": 8.18, "electron_affinity": 3.42}, "bottom": {"ionisation_energy": 7.56, "electron_affinity": 2.8}, "gap": 4.76}}, "r²SCAN+rVV10_sites": [{"what": "Mg", "depth_under_the_top_layer_A": 4.94, "coordination": 5.8, "bond_A": 2.099, "bader_charge_e": 1.7}, {"what": "O vacancy", "depth_under_the_top_layer_A": 5.75, "distances_to_those_before_A": [2.26]}]}}, "r²SCAN+rVV10_structure_with_the_dopants_in_the_top_layer": {"cell_A": [[10.174, 0.0, 0.0], [0.0, 5.183, 0.0], [0.0, 0.0, 29.2]], "fractional_positions": {"O": "0.7017 0.6789 0.7611; 0.9412 0.1858 0.7444; 0.5750 0.1385 0.7430; 0.4159 0.6661 0.7088; 0.9129 0.6968 0.7011; 0.2264 0.2252 0.6884; 0.7330 0.2651 0.6774; 0.1716 0.7206 0.6725; 0.6820 0.7702 0.6708; 0.4836 0.2741 0.6593; 0.9929 0.3033 0.6496; 0.4533 0.8101 0.6168; 0.9550 0.8186 0.6126; 0.2702 0.2498 0.5960; 0.7714 0.2625 0.5900; 0.2249 0.7382 0.5849; 0.7230 0.7500 0.5829; 0.5372 0.1878 0.5640; 0.0470 0.1655 0.5618; 0.9944 0.6672 0.5254; 0.4965 0.6816 0.5253; 0.3139 0.2401 0.5050; 0.8140 0.2401 0.5022; 0.2665 0.7535 0.4951; 0.7675 0.7526 0.4936; 0.5834 0.3185 0.4733; 0.0869 0.3231 0.4729; 0.0374 0.8232 0.4358; 0.5381 0.8181 0.4354; 0.3545 0.2568 0.4154; 0.8548 0.2574 0.4141; 0.3090 0.7439 0.4039; 0.8097 0.7450 0.4030; 0.1260 0.1777 0.3844; 0.6248 0.1795 0.3841; 0.0800 0.6750 0.3447; 0.5805 0.6770 0.3444; 0.3884 0.2310 0.3273; 0.8886 0.2305 0.3266; 0.3529 0.7450 0.3100; 0.8531 0.7445 0.3093; 0.1555 0.2954 0.2962; 0.6556 0.2962 0.2958; 0.1237 0.8017 0.2510; 0.6229 0.8024 0.2507; 0.3967 0.2899 0.2394; 0.8971 0.2895 0.2389", "Hf": "0.7794 0.9726 0.7278; 0.5916 0.4895 0.7174; 0.0535 0.4266 0.7090; 0.3313 0.5334 0.6454; 0.8311 0.5516 0.6377; 0.1229 0.0173 0.6280; 0.6174 0.0520 0.6247; 0.3762 0.9530 0.5526; 0.8806 0.9580 0.5498; 0.1606 0.4519 0.5378; 0.6611 0.4591 0.5354; 0.4192 0.5411 0.4619; 0.9217 0.5384 0.4610; 0.2035 0.0410 0.4478; 0.7032 0.0410 0.4467; 0.4641 0.9527 0.3713; 0.9648 0.9544 0.3710; 0.2438 0.4544 0.3582; 0.7441 0.4551 0.3576; 0.5080 0.5322 0.2787; 0.0082 0.5310 0.2785; 0.2767 0.0435 0.2705; 0.7766 0.0436 0.2701", "Mg": "0.4015 0.0407 0.7095"}}, "run_times": ["a crystal's r²SCAN+rVV10 relaxation in VASP, with steps from PET-MAD (12 atoms): 473 s on 16 vCPUs (AMD EPYC).", "a search of the faces with the learned potential PET-MAD, 4 runs (36 to 72 atoms): 132 to 349 s each on 16 vCPUs (AMD EPYC, Intel Xeon).", "a film's r²SCAN+rVV10 relaxation in VASP, with steps from PET-MAD, 16 runs (36 to 72 atoms): 607 to 1,515 s each on 16 vCPUs (AMD EPYC, Intel Xeon).", "a search of the dopants' sites with the learned potential PET-MAD, 12 runs (71 atoms): 192 to 332 s each on 32 vCPUs (AMD EPYC, Intel Xeon).", "a search of the dopants' sites with the learned potential PET-MAD, 12 runs (71 atoms): 14 to 123 s each on 8 vCPUs (AMD EPYC, Intel Xeon).", "a film's single points in VASP, in r²SCAN+rVV10, r²SCAN, PBEsol and the LDA, with Bader's charges by critic2, 4 runs (71 to 72 atoms): 1,254 to 1,995 s each on 16 vCPUs (AMD EPYC, Intel Xeon).", "a film's one-shot HSE06 single point in VASP, after one in r²SCAN+rVV10, 4 runs (71 to 72 atoms): 785 to 1,175 s each on 16 vCPUs (AMD EPYC, Intel Xeon).", "a crystal's single points in VASP, in r²SCAN+rVV10, r²SCAN, PBEsol and the LDA, with Bader's charges by critic2, 2 runs (2 to 24 atoms): 78 to 471 s each on 8 vCPUs (AMD EPYC).", "a crystal's one-shot HSE06 single point in VASP, after one in r²SCAN+rVV10 (24 atoms): 163 s on 16 vCPUs (AMD EPYC).", "a crystal's r²SCAN+rVV10 relaxation in VASP, with steps from PET-MAD (2 atoms): 70 s on 8 vCPUs (AMD EPYC).", "a crystal's one-shot HSE06 single point in VASP, after one in r²SCAN+rVV10, 2 runs (2 to 12 atoms): 25 to 135 s each on 8 vCPUs (AMD EPYC).", "a crystal's single points in VASP, in r²SCAN+rVV10, r²SCAN, PBEsol and the LDA, with Bader's charges by critic2 (12 atoms): 176 s on 16 vCPUs (AMD EPYC)."]}